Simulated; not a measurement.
{"formula": "FeAs4", "space_group": "C222_1", "property": "point defect", "of": {"defect": "Te on As's site", "site": ["As", "8c", 0.1815, 0.1881, 0.6242]}, "method": {"name": "HSE06 supercell at one k-point, with the atoms held where r²SCAN left them after a search in PBEsol, and corrected for its size", "program": "VASP 6.6.1, with our DFT code for the band gap and the permittivities, our DFT code for the step to the valence-band top, and pydefect 0.10.1 for the correction", "known_error": "Twenty donors' levels were 0.13 eV from measured ones on average, but the eight deeper than 0.1 eV were 0.3 off and the worst 1.2. Any check of this hybrid's levels against measurement, here or in the notes, used r²SCAN's step from the supercell's highest filled level to the valence-band top. None was repeated with the hybrid's own step, which is used here. That step is calculated in our DFT code, and is taken to be the same in VASP."}, "notes": ["Charges from +1 to −1 were calculated, in a supercell of 60 atoms whose images lie 11.0 Å apart. There, at one mean-value k-point, away from Γ, VASP relaxed eleven defect structures with PBEsol, and then, with r²SCAN, the best at each charge that the defect held. A relaxation stops, often at its first step in the second functional, once it is predicted to gain under 4 meV more in the first or 8 meV in the second, and that gain is counted. One that runs out of steps may have up to 50 meV left. The size correction (after Kumagai and Oba) uses a static permittivity of 28 to 33 by axis. Of two sites it is on the one that is lowest at a charge of +1, by 0.42 eV in PBEsol. Its other charges were started only there, and on another site its levels may differ.", "Only the nearest neighbours are listed, so longer bonds may be left out.", "HSE06 may make the gap of a non-magnetic compound of Fe far too wide, as it does pyrite's by over 1 eV, so levels may lie nearer one edge or both than is given.", "The remaining notes are on the crystal's structure and ground state.", "r²SCAN puts the magnetic metals Cr, Fe and Co too low in energy beside many of their compounds, so one that has been made can seem unstable, most of all where that element is among its competing phases."], "caution": "Some of these results are doubtful; see the notes after them.", "structure": {"cell": {"a": 5.389, "b": 10.97, "c": 5.931}, "sites": [["Fe", "4b", 0, 0.1787, 0.25], ["As", "8c", 0.1815, 0.1881, 0.6242], ["As", "8c", 0.2189, 0.4772, 0.7022]], "relaxed_in": "r²SCAN", "starting_structure": "a calculated one from the Alexandria database"}, "values": {"host_band_gap_eV": 1.5, "stable_charges": [1, 0], "further_charges_may_be_stable": true, "transition_levels": [{"charges": "+1/0", "above_valence_band_eV": null, "below_conduction_band_eV": null}]}, "ground_state": {"method": "r²SCAN", "program": "our DFT code", "energy_above_hull_meV_per_atom": 30, "magnetic_order": "none"}, "notes_on_the_results": {"notes": ["VASP then ran HSE06 on two of the defect's structures and on the perfect cell, with the atoms held. Those are the states that were stable in r²SCAN or might become so, and the hybrid hasn't tested any other charge. The valence-band top is the perfect cell's highest level, moved by HSE06's own step from its k-point to the true top, and the gap of 1.5 eV is HSE06's by our DFT code. The step from the perfect cell's highest filled level to the valence-band top is 0.15 eV, by two HSE06 runs in our DFT code on r²SCAN's structures: the perfect supercell at its one k-point, and the crystal's own cell on a k-mesh. Having only one k-point shifts that level, usually downwards through the exact exchange, and counting the step from it cancels that error.", "A carrier is widely spread in the hybrid. In so small a cell its exchange with itself and the size correction then make its level too deep, so that isn't settled.", "As the Fermi level rises through the gap, the defect's charge goes from +1 to 0. (+1/0) isn't settled, and came out 1.37 eV above the valence-band top and 0.13 eV below the conduction-band bottom. No negative state was found to be stable in the gap.", "Counting from the valence-band top, the study from r²SCAN's energies, in the same gap, has (+1/0) shallow, under 0.01 eV from the conduction-band bottom by a hydrogen-like model.", "At a charge of +1, it has 2 Fe at 2.45 to 2.51 Å and 2 As at 2.61 to 2.72 Å, where As had 2 Fe at 2.37 to 2.43 Å and 2 As at 2.46 to 2.59 Å. At a charge of 0, with one unpaired electron and 59% of the atoms' spin on three Fe, it has 2 Fe at 2.46 to 2.52 Å and 2 As at 2.61 to 2.72 Å, where As had 2 Fe at 2.37 to 2.43 Å and 2 As at 2.46 to 2.59 Å.", "At a charge of 0 a carrier has a wide orbital, which in so small a cell gains up to 0.12 eV too much by exchange with itself, so it may be bound that much less.", "At a charge of −1 the extra electrons spread widely from each of the search's usual starting structures that settled in PBEsol, whose conduction band lies too low. So four distorted starting structures were relaxed again at a k-point where that band lies 0.15 eV higher. None gave a settled structure with those electrons localised in the gap. A DX centre isn't ruled out.", "The remaining notes are on the crystal's structure and ground state.", "Another structure of this formula, one built by analogy with a form of FeP₄, in space group C2/c, lies 13 meV per atom below the crystal.", "At its size, the gap in r²SCAN is typically 20 to 40% too narrow, by our tests, and can be under half the real one."]}, "run_times": {"this_property": ["Our DFT code, r²SCAN single point (10 atoms, 72 k-points): 19 s on 4 vCPUs (Intel Xeon).", "Our DFT code, HSE06 single point with band energies (10 atoms, 90 k-points, bands at 10 k-points): 3.8 min on 16 vCPUs (Intel Xeon).", "Our DFT code, r²SCAN single point with band energies (10 atoms, 135 k-points, bands at 4 k-points): 19 s on 4 vCPUs (Intel Xeon).", "Our DFT code, r²SCAN DFPT Γ-point phonons, permittivity and Born charges with their ground state (10 atoms, 240 k-points, further k-points of its own for the field's response): 72 s on 16 vCPUs (Intel Xeon).", "pydefect, finite-size charge corrections, 11 runs: 2 to 3 s each on 4 vCPUs (AMD EPYC), summing to 27 s.", "Our DFT code, HSE06 single point of the perfect supercell for the step to the valence-band top (60 atoms, 1 k-point): 78 s on 16 vCPUs (Intel Xeon).", "Our DFT code, HSE06 single point with band edges for the step to the valence-band top (10 atoms, 125 k-points): 2.2 min on 16 vCPUs (Intel Xeon).", "Its runs, timed or not, include those on the perfect crystal, and the semilocal search for the defect's structures."]}}